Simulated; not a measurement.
{"material": "amorphous La₀.₇Ba₀.₃O₁.₃₅ on Si", "family": "amorphous insulators on silicon, germanium and other cubic channels", "design": {"channel": "Si", "host": "La", "guest": "Ba", "share": 0.3, "nitrogen": 0}, "what": "one cell of amorphous La₀.₇Ba₀.₃O₁.₃₅", "formula": "Ba12La28O54", "method": "Quenched from the melt with the learned potential PET-MAD, which also gave the vibrations, and relaxed with its cell in r²SCAN (our DFT code). The gap with vibrations is from one snapshot, so its difference from the gap at rest is noisy. A gap is at Γ. It passes over one filled level for every 20 anions, and up to as many empty ones that are spread over fewer than ten atoms. The optical permittivity is from r²SCAN in VASP.", "check_against_measurements": {"summary": "This method failed its check, against internal photoemission from one group on 12 channels and photoemission from seven groups on silicon. Between channels, a change in the insulator's conduction edge over the channel's valence edge was 0.68 eV off (root mean square), where 0.5 was allowed and predicting no change gives 0.70. A change of insulator was 0.69 eV off for electrons, against 0.64, and 0.87 for holes, against 0.92. Without silica, both were about twice as far off as predicting no change. Against internal photoemission, the conduction edges of insulators other than silica lay 0.5 eV too low on silicon, on average, and 0.5 eV too high on germanium. Barriers for holes were 0.7 eV too high on average, and Al₂O₃'s and HfO₂'s on silicon 0.9 to 2.3 eV too high. Nine of the alloy channels weren't compared, SiGe among them. The channel's gap, which the barrier for electrons subtracts, is unchecked, as are the density, the permittivity and the bonds.", "properties": {}}, "caveats": ["By our own rule, a cell is partly crystallised if its cations' strongest Bragg peak is over half a perfect crystal's. Glassy ones have 0.15 to 0.4 of it, and some lie between.", "The hybrid's gaps of these glasses can miss those of real films by about 2 eV either way. Silica's is 9.9 eV against a measured 8.9 (Afanas'ev and Stesmans, 2000)."], "quench_ps": 13.8, "partly_crystallised": false, "density_g_cm3": 5.584, "optical_permittivity_zz": 3.873, "gap_ev": {"r2scan": 3.323, "hse06": 4.265, "dielectric_dependent_pbe0": 5.065, "dielectric_dependent_pbe0_with_vibrations": 4.723}, "cations": {"Ba": {"anions_around": 5.25, "median_bond_angstrom": 2.706}, "La": {"anions_around": 5.714, "median_bond_angstrom": 2.435}}, "largest_force_left_ev_angstrom": 0.122, "structure_from_learned_potential": {"lattice_angstrom": [[12.438, 0.0, 0.0], [0.0, 12.438, 0.0], [0.0, 0.0, 12.438]], "sites_fractional": [["O", 0.4389, 0.8996, 0.8097], ["Ba", 0.5057, 0.8635, 0.0065], ["La", 0.9924, 0.5226, 0.4506], ["La", 0.0378, 0.8431, 0.0198], ["La", 0.8031, 0.3713, 0.9543], ["La", 0.0501, 0.4665, 0.7534], ["O", 0.6577, 0.1073, 0.8278], ["O", 0.7944, 0.0469, 0.3377], ["Ba", 0.0533, 0.7527, 0.6372], ["O", 0.8664, 0.1962, 0.8682], ["La", 0.4959, 0.7397, 0.7183], ["La", 0.9845, 0.3109, 0.2079], ["La", 0.9687, 0.0316, 0.2505], ["O", 0.6855, 0.4372, 0.5514], ["O", 0.3489, 0.3933, 0.5615], ["La", 0.6926, 0.8969, 0.2274], ["O", 0.1079, 0.1509, 0.5986], ["Ba", 0.6994, 0.1873, 0.1799], ["La", 0.9943, 0.2485, 0.4999], ["O", 0.537, 0.5575, 0.7228], ["O", 0.6235, 0.5131, 0.2065], ["O", 0.3772, 0.7277, 0.5778], ["O", 0.7651, 0.8013, 0.373], ["La", 0.1777, 0.0227, 0.4781], ["Ba", 0.0625, 0.161, 0.9444], ["O", 0.7246, 0.5427, 0.9469], ["La", 0.076, 0.5522, 0.1124], ["La", 0.4786, 0.3592, 0.1847], ["Ba", 0.2498, 0.3882, 0.3678], ["O", 0.585, 0.0252, 0.4378], ["O", 0.8503, 0.5808, 0.3288], ["La", 0.2538, 0.2465, 0.6874], ["O", 0.6445, 0.7447, 0.1267], ["Ba", 0.5381, 0.03, 0.6763], ["Ba", 0.7614, 0.5621, 0.701], ["O", 0.6469, 0.0101, 0.0835], ["La", 0.5432, 0.5097, 0.9074], ["O", 0.9449, 0.5769, 0.6213], ["O", 0.0743, 0.172, 0.3466], ["La", 0.7565, 0.9103, 0.5166], ["O", 0.048, 0.9002, 0.3639], ["O", 0.1401, 0.3187, 0.8148], ["O", 0.9478, 0.6852, 0.1256], ["O", 0.6076, 0.8409, 0.6082], ["La", 0.7115, 0.4557, 0.3702], ["La", 0.7908, 0.0533, 0.9594], ["O", 0.155, 0.926, 0.6251], ["O", 0.8716, 0.886, 0.1781], ["O", 0.6045, 0.2887, 0.3348], ["O", 0.141, 0.2845, 0.096], ["O", 0.0928, 0.3965, 0.5596], ["La", 0.9296, 0.7556, 0.3053], ["O", 0.3977, 0.3291, 0.8123], ["La", 0.4419, 0.1492, 0.4333], ["Ba", 0.2251, 0.821, 0.2556], ["O", 0.5956, 0.2131, 0.5937], ["O", 0.8549, 0.3202, 0.3711], ["O", 0.885, 0.8714, 0.6264], ["O", 0.1144, 0.9711, 0.129], ["O", 0.1354, 0.5088, 0.9434], ["O", 0.1761, 0.7111, 0.0945], ["O", 0.3916, 0.5033, 0.2778], ["O", 0.3286, 0.0056, 0.3662], ["Ba", 0.4633, 0.8492, 0.4301], ["La", 0.2615, 0.9529, 0.7742], ["O", 0.8674, 0.4078, 0.7813], ["Ba", 0.9755, 0.0231, 0.7128], ["Ba", 0.2618, 0.6654, 0.9041], ["La", 0.7163, 0.1811, 0.4474], ["O", 0.2404, 0.1173, 0.8362], ["La", 0.2656, 0.3618, 0.9612], ["O", 0.8914, 0.1634, 0.1109], ["O", 0.3693, 0.2467, 0.2946], ["O", 0.9407, 0.9678, 0.9152], ["La", 0.7706, 0.6066, 0.1188], ["O", 0.8489, 0.1502, 0.5837], ["O", 0.0744, 0.4551, 0.2822], ["La", 0.5204, 0.3869, 0.6403], ["O", 0.1294, 0.643, 0.4551], ["O", 0.6291, 0.3105, 0.0344], ["O", 0.1511, 0.8363, 0.8678], ["La", 0.2742, 0.5778, 0.5631], ["O", 0.4049, 0.4814, 0.0366], ["Ba", 0.2655, 0.1268, 0.1696], ["O", 0.3451, 0.1005, 0.5889], ["O", 0.6291, 0.3525, 0.8087], ["La", 0.4715, 0.6276, 0.1696], ["O", 0.4792, 0.6845, 0.9183], ["O", 0.4302, 0.7934, 0.23], ["La", 0.7582, 0.2468, 0.7233], ["O", 0.9016, 0.4419, 0.0953], ["O", 0.1892, 0.5961, 0.7157], ["La", 0.521, 0.2237, 0.9106], ["O", 0.3959, 0.2399, 0.0506]]}, "structure_after_r2scan": {"lattice_angstrom": [[12.403, -0.137, -0.407], [-0.137, 12.566, 0.616], [-0.407, 0.616, 12.258]], "sites_fractional": [["O", 0.3994, 0.8619, 0.7882], ["Ba", 0.472, 0.909, 0.9773], ["La", 0.0033, 0.4869, 0.4396], ["La", 0.0339, 0.8523, 0.0318], ["La", 0.7834, 0.4058, 0.9424], ["La", 0.0519, 0.4491, 0.7512], ["O", 0.643, 0.0904, 0.8392], ["O", 0.8739, 0.0379, 0.446], ["Ba", 0.0564, 0.7363, 0.5672], ["O", 0.8001, 0.2164, 0.9477], ["La", 0.5018, 0.7395, 0.718], ["La", 0.0222, 0.2837, 0.2346], ["La", 0.969, 0.9956, 0.2879], ["O", 0.6551, 0.4904, 0.5256], ["O", 0.3571, 0.3933, 0.5645], ["La", 0.627, 0.9392, 0.2272], ["O", 0.1516, 0.1133, 0.6615], ["Ba", 0.7417, 0.2281, 0.1643], ["La", 0.0196, 0.2016, 0.5402], ["O", 0.4785, 0.5528, 0.7091], ["O", 0.6606, 0.6299, 0.1701], ["O", 0.3842, 0.7304, 0.5685], ["O", 0.6926, 0.8004, 0.3673], ["La", 0.2296, 0.0369, 0.4896], ["Ba", 0.0079, 0.1833, 0.9631], ["O", 0.7055, 0.5736, 0.8694], ["La", 0.0258, 0.5487, 0.0978], ["La", 0.4815, 0.3509, 0.1748], ["Ba", 0.2855, 0.425, 0.3612], ["O", 0.6314, 0.042, 0.3872], ["O", 0.845, 0.5656, 0.3548], ["La", 0.2767, 0.2553, 0.7022], ["O", 0.6607, 0.8681, 0.9955], ["Ba", 0.5232, 0.0333, 0.6884], ["Ba", 0.7822, 0.5887, 0.6613], ["O", 0.6077, 0.0814, 0.0881], ["La", 0.5138, 0.4906, 0.8939], ["O", 0.9625, 0.551, 0.602], ["O", 0.1008, 0.1363, 0.374], ["La", 0.7562, 0.8926, 0.5096], ["O", 0.9902, 0.8026, 0.3473], ["O", 0.1495, 0.2945, 0.8323], ["O", 0.8997, 0.7039, 0.0779], ["O", 0.5976, 0.8587, 0.6051], ["La", 0.6729, 0.4892, 0.3462], ["La", 0.7642, 0.0232, 0.9905], ["O", 0.1632, 0.9053, 0.6086], ["O", 0.8081, 0.9273, 0.1887], ["O", 0.6323, 0.3014, 0.3215], ["O", 0.1473, 0.2558, 0.1053], ["O", 0.104, 0.3594, 0.5823], ["La", 0.8329, 0.7334, 0.2633], ["O", 0.3884, 0.3468, 0.8375], ["La", 0.4822, 0.1567, 0.4227], ["Ba", 0.182, 0.7614, 0.2878], ["O", 0.6231, 0.2133, 0.5818], ["O", 0.9092, 0.3037, 0.4026], ["O", 0.8709, 0.8004, 0.6344], ["O", 0.112, 0.9453, 0.1707], ["O", 0.1102, 0.5026, 0.9476], ["O", 0.1481, 0.7003, 0.0992], ["O", 0.4756, 0.5077, 0.2842], ["O", 0.3683, 0.0053, 0.3789], ["Ba", 0.4746, 0.8297, 0.4198], ["La", 0.2462, 0.9636, 0.7692], ["O", 0.8715, 0.3931, 0.7853], ["Ba", 0.9674, 0.9581, 0.7228], ["Ba", 0.2355, 0.6697, 0.9074], ["La", 0.7577, 0.1847, 0.4568], ["O", 0.3789, 0.0998, 0.8272], ["La", 0.2528, 0.3587, 0.9783], ["O", 0.9244, 0.1419, 0.1647], ["O", 0.3727, 0.2554, 0.3033], ["O", 0.9296, 0.987, 0.9199], ["La", 0.7144, 0.6978, 0.9964], ["O", 0.8667, 0.1524, 0.6374], ["O", 0.0899, 0.4575, 0.2645], ["La", 0.5358, 0.3923, 0.6264], ["O", 0.1723, 0.5992, 0.4446], ["O", 0.6093, 0.3602, 0.0348], ["O", 0.1317, 0.8591, 0.8754], ["La", 0.2963, 0.5684, 0.5985], ["O", 0.3905, 0.4877, 0.0458], ["Ba", 0.2725, 0.1055, 0.1874], ["O", 0.3666, 0.1342, 0.5703], ["O", 0.6203, 0.3459, 0.8004], ["La", 0.4748, 0.6444, 0.1422], ["O", 0.5093, 0.6788, 0.9499], ["O", 0.4673, 0.8236, 0.188], ["La", 0.7553, 0.2283, 0.753], ["O", 0.9026, 0.3948, 0.0999], ["O", 0.1819, 0.5957, 0.7265], ["La", 0.5119, 0.2057, 0.9267], ["O", 0.3902, 0.2336, 0.0625]]}, "run_times": ["r²SCAN and HSE06 on the channel's crystal in our DFT code (8 atoms): 26 s on 16 vCPUs (Intel Xeon).", "melt, quench and vibrations of the glass with PET-MAD, 6 runs (94 atoms): 910 to 2,899 s each on 4 vCPUs (AMD EPYC, Intel Xeon).", "r²SCAN relaxation of the glass in our DFT code, 6 runs (94 atoms): 314 to 965 s each on 16 vCPUs (AMD EPYC, Intel Xeon).", "levels of the glass in our DFT code, once with HSE06 and twice with dielectric-dependent PBE0, 6 runs (94 atoms): 373 to 571 s each on 16 vCPUs (AMD EPYC, Intel Xeon).", "melt and quench of the insulator on the channel with PET-MAD, 10 runs (205 atoms): 444 to 1,368 s each on 16 vCPUs (AMD EPYC, Intel Xeon).", "r²SCAN relaxation of the stack in our DFT code, 10 runs (205 atoms): 143 to 849 s each on 16 vCPUs (AMD EPYC, Intel Xeon)."]}